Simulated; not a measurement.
{"property": "core-level binding energies and their shifts (XPS)", "surface": "bare Rh(111)", "species": "AlMe2(OiPr) (isopropoxodimethylaluminium), after a reaction on the surface. It is split into C4H10AlO (bonded to the surface's Rh) and CH3 (bonded to the surface's Rh). Within the adsorbate 1 Al–C bond opened.", "structure_from": "r²SCAN+rVV10 in our DFT code relaxed it, after a search with a learned potential. That search was for the whole adsorbate and met this product on the way, so other products may lie lower, and the barrier to it wasn't calculated. In that functional it lies at -2.92 eV from the clean slab and the free adsorbate.", "series": ["Core levels of the products of the adsorption of compounds of Al on bare Rh(111), changing the ligands", "Core levels of the products of the adsorption of AlMe2(OiPr) on the close-packed faces of bare metals, changing the metal"], "slab": "The slab was cut from the bulk crystal, with 4 atomic layers. The lowest 2 are held at the bulk's places. Here its cell has 64 Rh, Al, 5 C, 13 H and O in all, on 0.99 nm², which makes 1.01 of the added species per nm².", "definition": "A binding energy is the energy that takes one electron out of that atom's core shell, with the other electrons relaxed and the nuclei held, as in the main line of an X-ray photoelectron spectrum (XPS). It counts from the Fermi level. For a shift from a gas, the clean face's work function is added. A shift is this line less the other, so that a positive one is a higher binding energy. Its initial-state part is the change in the depth of the shell's Kohn–Sham level without a hole, and its final-state part is the rest, which is negative where the hole is better screened. Satellites, multiplets and vibrations are left out.", "method": "Plane-wave PAW DFT in VASP 6.6.1, in r²SCAN, RPBE and PBEsol, all on that one structure, with a cutoff of 450 eV, real-space projectors, Gaussian smearing of 0.15 eV, a Γ-centred 3×3 mesh, and the Coulomb kernel cut off across the vacuum. The PAW files are Rh, Al_GW, C, H and O. Each energy is the difference of two self-consistent total energies, with and without the hole (ΔSCF). The hole is spherical and has no spin, and the rest of the core is frozen. The runs have no spin. The electron goes to the Fermi level. Our own classical correction, for a charge and its mirror image with the calculated dipole, takes out the repulsion of the hole's periodic images. Charges are Bader's, from critic2, and count the hole's own. They're only a rough guide to a shift, since a hole makes its atom's basin swell, and the border between two atoms of one element moves easily. So a species' gain of Bader electrons overstates what the hole draws from the slab, most of all where its atom is bonded to the surface. A bond here is a distance within about 0.4 Å of the sum of two covalent radii. For H that is 0.3 Å, so a line's fragment may be named without an H that bridges to the surface.", "scale": "The calculation gives only differences, so each functional is made to match one measured line of each element, which no shift depends on: Al 2p3/2 at 72.7 eV from the Fermi level in aluminium (as given by Preobrajenski et al., 2021); O 1s at 539.9 eV in H2O gas (as given by Ozaki et al., 2016); C 1s at 290.84 eV in CH4 gas (as given by Wang and Chong, 2025); Rh 3d5/2 at 307.2 eV from the Fermi level in rhodium (as given by the X-Ray Data Booklet).", "known_errors": "Our lab check was on faces of metals, clean and with atoms or small molecules. r²SCAN missed 19 measured shifts of the substrate's own top atoms by 0.07 eV on average, or 20% of their mean size (RPBE by 0.06 eV and PBEsol by 0.06 eV), and by 0.1 at most, and had the right sign in 15 of the 15 of 0.2 eV or more. It missed 34 binding energies by 0.20 eV on average, or 0.05% (RPBE by 0.26 eV and PBEsol by 0.27 eV), and by 0.7 at most. In a change of those from one species or surface to another it missed by 0.29 eV, or 23% of the changes' mean size. That met our own marks. It had no case like this one, with such a species on this sort of substrate, so these values' errors may be larger. The scale of Al is set in a metallic crystal, and carries over to other materials less well. On such scales r²SCAN's binding energies of gases were off from measurements by -0.1 to +0.1 eV for Sn, -1.2 to -0.3 eV for Ti, -1.1 to -0.3 eV for Cr, +0.3 to +0.4 eV for Fe and +0.2 to +0.9 eV for Co (at most 0.3%), and no other element was tested. A distance between such a line and another element's has that error too, and shifts between like compounds should be surer. On the molecules by which we chose the PAW files, r²SCAN's shifts differed on average from those of all-electron PySCF, whose whole core relaxes, by 0.15 eV for Al (6%; 6 molecules; 0.09 eV in the final-state part alone), 0.03 eV for O (2%; 8 molecules; 0.05 eV in the final-state part alone) and 0.05 eV for C (1%; 10 molecules; 0.03 eV in the final-state part alone). No all-electron calculation has tested the frozen core of Rh. In tests on Al, Cu or Ru, a line moved by 0.02 eV on average and 0.07 at most with the holes twice as far apart, at the same coverage (6 holes, in PBEsol); by 0.01 eV on average and 0.02 at most with a finer k-mesh (6 holes, in PBEsol); by 0.04 eV on average and 0.14 at most with a cutoff of 600 eV and exact projectors (6 holes, in r²SCAN). At the top of a tall species the holes' distance moved one by 0.11 eV. No thicker slab of a metal was tested. No shift of a surface species from a free molecule was checked against measurements, and such a one also has the error of the face's vacuum level. The lines are for this coverage, and include the field of the species in the other cells. In three PBEsol tests outside metals, a quarter of the coverage moved a line by 0.14 to 0.37 eV, or 14 to 27% of the species' change to the vacuum level. A line also depends on its structure: bonds 0.02 Å shorter moved one molecule's Hf 4f by 0.22 eV.", "substrate": {"about": "Its own lines are of a hole in a supercell of 64 atoms of the bulk crystal, at the slab's calculated lattice. The scales' crystals have lattices of their own, so even a pure metal's line can differ a little from the one that sets its scale.", "binding_energy_eV": {"Rh 3d5/2": {"r²SCAN": 307.22, "RPBE": 307.22, "PBEsol": 307.22}}, "clean_face's_work_function_eV": {"r²SCAN": 5.14, "RPBE": 4.97, "PBEsol": 5.29}, "work_function_with_the_species_in_r²SCAN_eV": 4.17}, "lines": [{"line": "Al 2p3/2", "atom": "Al1", "which_is": "Al in C4H10AlO, bonded to O and C, and to 2 Rh of the surface", "atoms_like_it_with_itself": 1, "bond_lengths_ang": {"O": [1.78], "C": [1.96], "surface Rh": [2.48, 2.48]}, "height_over_the_clean_face's_outermost_heavy_atom_ang": 2.1, "binding_energy_eV": {"r²SCAN": 72.34, "RPBE": 72.4, "PBEsol": 72.36}, "shifts": [{"from": "free AlMe2(OiPr)'s Al bonded to O and 2 C", "eV": {"r²SCAN": -1.97, "RPBE": -1.97, "PBEsol": -1.72}, "initial-state_part_in_r²SCAN_eV": 1.12, "final-state_part_in_r²SCAN_eV": -3.09}], "in_r²SCAN": {"bader_charge_without_and_with_the_hole_e": [2.16, 1.62], "species'_gain_of_bader_electrons_with_the_hole": 1.38, "correction_for_the_hole's_images_already_included_eV": -0.01}}, {"line": "O 1s", "atom": "O2", "which_is": "O in C4H10AlO, bonded to C and Al, and to Rh of the surface", "atoms_like_it_with_itself": 1, "bond_lengths_ang": {"C": [1.43], "Al": [1.78], "surface Rh": [2.15]}, "height_over_the_clean_face's_outermost_heavy_atom_ang": 2.2, "binding_energy_eV": {"r²SCAN": 530.93, "RPBE": 530.92, "PBEsol": 531.06}, "shifts": [{"from": "free AlMe2(OiPr)'s O bonded to C and Al", "eV": {"r²SCAN": -0.73, "RPBE": -0.8, "PBEsol": -0.57}, "initial-state_part_in_r²SCAN_eV": 2.01, "final-state_part_in_r²SCAN_eV": -2.74}], "in_r²SCAN": {"bader_charge_without_and_with_the_hole_e": [-1.3, -0.8], "species'_gain_of_bader_electrons_with_the_hole": 0.52, "correction_for_the_hole's_images_already_included_eV": -0.03}}, {"line": "C 1s", "atom": "C3", "which_is": "C in CH3, bonded to 3 H, and to 3 Rh of the surface", "atoms_like_it_with_itself": 1, "bond_lengths_ang": {"H": [1.12, 1.12, 1.12], "surface Rh": [2.24, 2.26, 2.26]}, "height_over_the_clean_face's_outermost_heavy_atom_ang": 1.7, "binding_energy_eV": {"r²SCAN": 284.08, "RPBE": 284.16, "PBEsol": 284.21}, "shifts": [{"from": "free AlMe2(OiPr)'s C bonded to 3 H and Al", "eV": {"r²SCAN": -0.36, "RPBE": -0.44, "PBEsol": -0.18}, "initial-state_part_in_r²SCAN_eV": 3.01, "final-state_part_in_r²SCAN_eV": -3.37}], "in_r²SCAN": {"bader_charge_without_and_with_the_hole_e": [-0.38, -1.16], "species'_gain_of_bader_electrons_with_the_hole": 0.74, "correction_for_the_hole's_images_already_included_eV": 0.0}}, {"line": "C 1s", "atom": "C4", "which_is": "C in C4H10AlO, bonded to H, O and 2 C", "atoms_like_it_with_itself": 1, "bond_lengths_ang": {"H": [1.1], "O": [1.43], "C": [1.51, 1.51]}, "height_over_the_clean_face's_outermost_heavy_atom_ang": 3.3, "binding_energy_eV": {"r²SCAN": 286.19, "RPBE": 286.14, "PBEsol": 286.14}, "shifts": [{"from": "free AlMe2(OiPr)'s C bonded to H, O and 2 C", "eV": {"r²SCAN": -0.57, "RPBE": -0.68, "PBEsol": -0.51}, "initial-state_part_in_r²SCAN_eV": 1.4, "final-state_part_in_r²SCAN_eV": -1.97}], "in_r²SCAN": {"bader_charge_without_and_with_the_hole_e": [0.51, -0.56], "species'_gain_of_bader_electrons_with_the_hole": 0.5, "correction_for_the_hole's_images_already_included_eV": -0.09}}, {"line": "C 1s", "atom": "C5", "which_is": "C in C4H10AlO, bonded to 3 H and Al", "atoms_like_it_with_itself": 1, "bond_lengths_ang": {"H": [1.09, 1.09, 1.09], "Al": [1.96]}, "height_over_the_clean_face's_outermost_heavy_atom_ang": 3.8, "binding_energy_eV": {"r²SCAN": 283.31, "RPBE": 283.4, "PBEsol": 283.38}, "shifts": [{"from": "free AlMe2(OiPr)'s C bonded to 3 H and Al", "eV": {"r²SCAN": -1.14, "RPBE": -1.2, "PBEsol": -1.01}, "initial-state_part_in_r²SCAN_eV": 0.83, "final-state_part_in_r²SCAN_eV": -1.97}], "in_r²SCAN": {"bader_charge_without_and_with_the_hole_e": [-0.71, -1.36], "species'_gain_of_bader_electrons_with_the_hole": 0.56, "correction_for_the_hole's_images_already_included_eV": -0.15}}, {"line": "C 1s", "atom": "C6", "which_is": "C in C4H10AlO, bonded to 3 H and C", "atoms_like_it_with_itself": 2, "bond_lengths_ang": {"H": [1.09, 1.09, 1.1], "C": [1.51]}, "height_over_the_clean_face's_outermost_heavy_atom_ang": 3.3, "binding_energy_eV": {"r²SCAN": 284.29, "RPBE": 284.31, "PBEsol": 284.21}, "shifts": [{"from": "free AlMe2(OiPr)'s C bonded to 3 H and C", "eV": {"r²SCAN": -0.86, "RPBE": -0.98, "PBEsol": -0.83}, "initial-state_part_in_r²SCAN_eV": 1.3, "final-state_part_in_r²SCAN_eV": -2.16}], "in_r²SCAN": {"bader_charge_without_and_with_the_hole_e": [0.01, -1.12], "species'_gain_of_bader_electrons_with_the_hole": 0.43, "correction_for_the_hole's_images_already_included_eV": -0.09}}, {"line": "Rh 3d5/2", "atom": "Rh7", "which_is": "surface Rh bonded to 9 Rh, and to O of the species", "atoms_like_it_with_itself": 1, "bond_lengths_ang": {"Rh": "2.67 to 2.75", "species O": [2.15]}, "height_over_the_clean_face's_outermost_heavy_atom_ang": 0.1, "binding_energy_eV": {"r²SCAN": 307.08, "RPBE": 307.05, "PBEsol": 307.05}, "shifts": [{"from": "the substrate's own line", "eV": {"r²SCAN": -0.14, "RPBE": -0.17, "PBEsol": -0.16}, "initial-state_part_in_r²SCAN_eV": -0.21, "final-state_part_in_r²SCAN_eV": 0.07}], "in_r²SCAN": {"bader_charge_without_and_with_the_hole_e": [0.12, -0.01], "correction_for_the_hole's_images_already_included_eV": 0.0}}, {"line": "Rh 3d5/2", "atom": "Rh8", "which_is": "surface Rh bonded to 9 Rh, and to Al of the species", "atoms_like_it_with_itself": 2, "bond_lengths_ang": {"Rh": "2.63 to 2.75", "species Al": [2.48]}, "height_over_the_clean_face's_outermost_heavy_atom_ang": 0.0, "binding_energy_eV": {"r²SCAN": 306.83, "RPBE": 306.81, "PBEsol": 306.8}, "shifts": [{"from": "the substrate's own line", "eV": {"r²SCAN": -0.39, "RPBE": -0.4, "PBEsol": -0.42}, "initial-state_part_in_r²SCAN_eV": -0.54, "final-state_part_in_r²SCAN_eV": 0.15}], "in_r²SCAN": {"bader_charge_without_and_with_the_hole_e": [-0.47, -0.51], "correction_for_the_hole's_images_already_included_eV": 0.0}}, {"line": "Rh 3d5/2", "atom": "Rh9", "which_is": "surface Rh bonded to 9 Rh, and to C of the species", "atoms_like_it_with_itself": 3, "bond_lengths_ang": {"Rh": "2.63 to 2.71", "species C": [2.24]}, "height_over_the_clean_face's_outermost_heavy_atom_ang": 0.0, "binding_energy_eV": {"r²SCAN": 306.98, "RPBE": 306.96, "PBEsol": 306.97}, "shifts": [{"from": "the substrate's own line", "eV": {"r²SCAN": -0.24, "RPBE": -0.26, "PBEsol": -0.25}, "initial-state_part_in_r²SCAN_eV": -0.31, "final-state_part_in_r²SCAN_eV": 0.07}], "in_r²SCAN": {"bader_charge_without_and_with_the_hole_e": [0.04, -0.07], "correction_for_the_hole's_images_already_included_eV": 0.0}}], "agreement_of_the_functionals": {"shifts_whose_sign_they_agree_on": 9, "shifts_whose_sign_they_disagree_on": 0, "their_mean_span": "0.15 eV, or 21% of the shifts' mean size"}, "clean_face's_top_atoms'_binding_energies_in_r²SCAN_eV": ["Rh bonded to 9 Rh, 0.0 Å deep: 306.79", "Rh bonded to 12 Rh, 2.2 Å deep: 307.41"], "structure": {"about": "In Å, with z along the outward normal. The atoms with lines are numbered, and the rest of the species and the slab's nearest atoms follow.", "cell_ang": [[10.714, 0.0, 0.0], [-5.357, 9.279, 0.0], [0.0, 0.0, 21.0]], "atoms": ["Al1 0.00 0.00 0.00", "O2 -1.55 -0.86 0.18", "C3 -7.09 -4.07 -0.39", "C4 -2.36 -1.35 1.25", "C5 0.80 0.45 1.73", "C6 -2.41 -2.86 1.22", "Rh7 -1.75 -1.01 -1.96", "Rh8 -0.38 1.37 -2.04", "Rh9 -8.44 -3.30 -2.00", "H 1.74 0.99 1.59", "H 1.01 -0.44 2.31", "H 0.13 1.09 2.31", "H -6.19 -3.56 0.02", "H -7.08 -5.10 0.03", "H -7.97 -3.56 0.05", "C -3.73 -0.71 1.20", "H -2.95 -3.24 2.10", "H -1.41 -3.29 1.20", "H -2.95 -3.20 0.33", "H -1.85 -1.02 2.17", "H -3.67 0.37 1.15", "H -4.27 -1.06 0.30", "H -4.33 -1.00 2.07", "Rh -5.73 -3.31 -2.02", "Rh -7.08 -5.65 -2.01", "Rh -4.42 -0.99 -2.06", "Rh -3.06 -3.33 -2.06", "Rh 0.99 -1.01 -2.03", "Rh 0.99 3.63 -2.06", "Rh -1.72 2.10 -4.20", "Rh -11.09 -3.33 -2.06", "Rh -0.37 -0.22 -4.18", "Rh -9.75 -2.55 -4.20", "Rh 0.96 2.10 -4.22", "Rh 2.29 1.33 -2.04", "Rh -3.04 -0.22 -4.19", "Rh -8.41 -4.86 -4.20", "Rh -3.08 1.35 -2.06", "Rh -1.71 -2.52 -4.19", "Rh -7.08 -2.54 -4.21", "Rh -9.79 -5.65 -2.06", "Rh -7.09 -0.96 -2.06"]}, "run_times": ["the ground state of a slab in VASP, in PBEsol and then RPBE and then r²SCAN (84 atoms): 2,181 s on 16 vCPUs (AMD EPYC).", "a core hole of a slab in VASP, in PBEsol and then RPBE and then r²SCAN, 9 runs (84 atoms): 1,827 to 2,837 s each on 16 vCPUs (AMD EPYC, Intel Xeon)."]}